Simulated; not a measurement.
{"formula": "Sc2ZrRu3", "space_group": "P4/mmm", "property": "relaxed structure and formation energy", "method": {"name": "r²SCAN", "program": "dft", "known_error": "On alloys and other crystals with few anions or none in our tests, it missed measured formation enthalpies by 0.05 eV per atom and volumes by 1.5% on average. Its competing phases and elements may have used any of our builds. Put on one zero, their energies agreed within 0.13 meV per atom in nine of ten, but about one magnetic run in fifty ended in another state."}, "notes": ["A learned potential took the relaxation's first steps, and DFT finished it. No distortion of lower symmetry was looked for, except any that an order of spins or orbitals brings, so the crystal may be unstable against one.", "The hull is built from a list of measured and predicted phases of these elements, in the same method. Most of those were relaxed by a learned potential and then loosely by DFT, which in a few left the potential's cell as it was.", "In our tests the cohesive energies of 22 transition metals missed by 0.4 eV per atom on average, and a compound carries its elements' errors in proportion.", "The states at the Fermi level are averaged over about 0.1 eV.", "A label such as Ru1 counts that element's sites, in the structure's order.", "The formation energy is relative to hcp Sc (ferromagnetic in r²SCAN, unlike the real metal; the moments lower that metal by about 40 meV per Sc atom), ω-Zr (lower in r²SCAN than its usual form) and hcp Ru."], "structure": {"cell": {"a": 3.218, "c": 9.635}, "sites": [["Sc", "2g", 0, 0, 0.3369], ["Zr", "1a", 0, 0, 0], ["Ru", "1d", 0.5, 0.5, 0.5], ["Ru", "2h", 0.5, 0.5, 0.1647]], "relaxed_in": "r²SCAN", "before_relaxation": {"source": "a calculated one from the Alexandria database", "space_group": "P4/mmm", "cell": {"a": 3.24, "c": 9.659}, "sites": [["Sc", "2g", 0, 0, 0.3375], ["Zr", "1a", 0, 0, 0], ["Ru", "1d", 0.5, 0.5, 0.5], ["Ru", "2h", 0.5, 0.5, 0.1652]]}}, "values": {"formation_energy_eV_per_atom": -0.656, "energy_above_hull_meV_per_atom": 6, "cohesive_energy_eV_per_atom": 6.09, "band_gap_eV": 0.0, "states_at_fermi_level_per_eV_per_atom": 0.48, "unenhanced_sommerfeld_coefficient_mJ_per_K2_per_mol_of_atoms": 1.14, "density_g_per_cm3": 8.06, "volume_Å3_per_atom": 16.63, "magnetic_order": "none", "dimensions_of_bonding": 3, "is_polar": false, "nearest_neighbours_Å": {"Sc–Ru": 2.77, "Zr–Ru": 2.77}, "neighbours": {"Sc": "8 Ru (4 at 2.77 and 4 at 2.82 Å), 5 Sc (1 at 3.14 and 4 at 3.22 Å) and 1 Zr at 3.25 Å", "Zr": "8 Ru at 2.77 Å, 4 Zr at 3.22 Å and 2 Sc at 3.25 Å", "Ru1": "8 Sc at 2.77 Å and 6 Ru (4 at 3.22 and 2 at 3.23 Å)", "Ru2": "4 Zr at 2.77 Å, 4 Sc at 2.82 Å and 6 Ru (1 at 3.17, 4 at 3.22 and 1 at 3.23 Å)"}, "lowest_mixture_of_other_formulas": [{"formula": "Sc3ZrRu4", "space_group": "R-3m", "share_of_atoms": 0.667, "formation_energy_eV_per_atom": -0.64, "structure_is_from": "Alexandria"}, {"formula": "ScZrRu2", "space_group": "Fm-3m", "share_of_atoms": 0.333, "formation_energy_eV_per_atom": -0.706, "structure_is_from": "the Materials Project"}], "energy_above_that_mixture_meV_per_atom": 6}, "notes_on_the_results": {"notes": ["Another structure of this formula, one built by analogy with a form of PaSc₂Ru₃, in space group P-3m1, lies 6 meV per atom below the crystal. That structure has a formation energy of −0.662 eV per atom and 16.6 Å³ per atom, and is listed with 6 atoms in its primitive cell. On its own mesh of k-points, that structure's gap is zero in r²SCAN.", "No lower state came from starting with parallel spins."]}, "run_times": {"relaxation_and_ground_state": ["The learned potential PET-MAD, first guess at the structure, which DFT may not use (6 atoms): 9 s on 4 vCPUs (AMD EPYC).", "r²SCAN single point, 5 runs (6 atoms): from 4 s (100 k-points, spin-polarised) to 12 s (324 k-points, spin-polarised, light settings) on 4 vCPUs, summing to 32 s.", "r²SCAN relaxation (6 atoms, 384 k-points, 5 steps): 17 s on 4 vCPUs (Intel Xeon).", "r²SCAN relaxation (6 atoms, 864 k-points, 4 steps): 8 s on 16 vCPUs (Intel Xeon).", "r²SCAN single point with band energies (6 atoms, 432 k-points, bands at 211 k-points): 19 s on 4 vCPUs (Intel Xeon).", "Together these used 7.3 vCPU-minutes."]}}